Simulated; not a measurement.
{"formula": "LaMgFe2O6", "space_group": "P1", "property": "band gap", "method": {"name": "HSE06, without phonons or spin–orbit coupling", "program": "dft", "known_error": "In our tests on 44 magnetic insulators of 3d metals, HSE06 missed the measured gap, mostly an edge of absorption, by 0.7 eV on average, and was usually too wide."}, "notes": ["The least direct gap is taken within one spin.", "HSE06 can hold up moments and open a false gap in a compound that is really a metal, as many with one d electron or a mixed valence are.", "Coordinates of k are in the reciprocal axes of the conventional cell.", "The remaining notes are on the crystal's structure and ground state.", "r²SCAN+U can choose the wrong magnetic order, or give one to a crystal that really has none."], "caution": "The crystal's structure or ground state is in some doubt; see the notes after the results.", "values": {"band_gap_eV": 0.68, "gap_type": "indirect", "valence_top_at": "zone-boundary point k = (0.5, 0, −0.5)", "conduction_bottom_at": "zone-boundary point k = (0, 0.5, −0.5)", "least_direct_gap_eV": 0.72, "least_direct_gap_at": "zone-boundary point k = (0, 0.5, −0.5)", "sizes_of_the_largest_moments_within_atomic_spheres_μB": {"Fe": 3.93}}, "structure": {"cell": {"a": 5.345, "b": 5.483, "c": 7.569, "alpha": 91.82, "beta": 90.18, "gamma": 90.01}, "sites": [["La", "1a", 0, 0, 0], ["La", "1a", 0.4946, 0.4888, 0.4847], ["Mg", "1a", 0.4995, 0.5832, 0.9498], ["Mg", "1a", 0.9931, 0.9052, 0.5359], ["Fe", "1a", 0.4957, 0.9939, 0.2465], ["Fe", "1a", 0.4985, 0.0125, 0.7381], ["Fe", "1a", 0.9943, 0.4931, 0.2384], ["Fe", "1a", 0.9977, 0.4759, 0.7475], ["O", "1a", 0.0568, 0.5314, 0.4872], ["O", "1a", 0.2084, 0.7891, 0.7717], ["O", "1a", 0.2416, 0.226, 0.2097], ["O", "1a", 0.2872, 0.7064, 0.1827], ["O", "1a", 0.3199, 0.3143, 0.7997], ["O", "1a", 0.379, 0.9976, 0.4859], ["O", "1a", 0.561, 0.9633, 0.0005], ["O", "1a", 0.7048, 0.7047, 0.7145], ["O", "1a", 0.731, 0.2493, 0.2775], ["O", "1a", 0.7722, 0.7891, 0.3058], ["O", "1a", 0.8178, 0.1737, 0.6863], ["O", "1a", 0.878, 0.4936, 0.9987]], "relaxed_in": "r²SCAN+U (U = 2.5 eV on Fe)", "starting_structure": "a calculated one from the Alexandria database"}, "ground_state": {"method": "r²SCAN+U", "program": "dft", "energy_above_hull_meV_per_atom": 110, "band_gap_eV": 0.22, "magnetic_order": "ferrimagnetic"}, "notes_on_the_results": {"notes": ["Both edges belong to the majority spin.", "The remaining notes are on the crystal's structure and ground state.", "The crystal's relaxation moved far from the starting structure.", "The crystal's relaxation began in space group Pmn2_1 with 20 atoms in the primitive cell, and didn't keep that symmetry.", "Against the structure on which the magnetic orders were first compared, the lowest one's relaxation strains the crystal by up to 1.6% and shifts atoms by up to 0.34 Å."]}, "run_times": {"this_property": ["HSE06 single point with band energies, 3 runs (20 atoms, 32 k-points, bands at 7 k-points, spin-polarised): 77 s to 2.6 min each on 16 vCPUs, summing to 5.5 min.", "PBEsol+U single point, 6 runs (20 atoms, 12 k-points, spin-polarised): 13 to 23 s each on 4 vCPUs (Intel Xeon), summing to 2.0 min.", "PBEsol+U search for the lowest filling of the orbitals (20 atoms, 12 k-points, spin-polarised, light settings): 34 s on 4 vCPUs (Intel Xeon).", "Together these used 98 vCPU-minutes."]}}